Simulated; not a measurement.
{"formula": "Sr4CrRuO8", "space_group": "Cmmm", "property": "refractive index and optical absorption", "method": {"name": "r²SCAN+U by independent particles, moved to HSE06's gap, without excitons, local fields, phonons or spin–orbit coupling", "program": "dft", "known_error": "We have no test on magnets, and in our tests on 54 other crystals with direct gaps over 1.2 eV, it missed the refractive index measured below the gap by 3% on average."}, "notes": ["The onsets share the error of HSE06's gap. In our tests on 44 magnetic insulators of 3d metals, HSE06 missed the measured gap, mostly an edge of absorption, by 0.7 eV on average, and was usually too wide.", "Coordinates of k are in the reciprocal axes of the conventional cell.", "The remaining notes are on the crystal's structure and ground state.", "r²SCAN+U can choose the wrong magnetic order, or give one to a crystal that really has none."], "caution": "Some of these results are doubtful; see the notes after them.", "values": {"refractive_index_at_long_wavelengths": 2.33, "electronic_permittivity": 5.44, "refractive_index_at_589_nm": 3.14, "refractive_index_at_589_nm_by_polarisation": {"along a": 3.45, "along b": 2.31, "along c": 3.5}, "birefringence_at_long_wavelengths": 0.255, "birefringence_at_589_nm": 1.193, "abbe_number": null, "onset_of_direct_absorption_at_1_per_μm_eV": 2.1, "onset_above_band_gap_eV": 0.21, "onset_of_direct_absorption_at_10_per_μm_eV": 2.18, "direct_absorption_at_589_nm_per_μm": 1.3, "efficiency_of_an_ideal_solar_cell_0.5_μm_thick_by_direct_absorption_percent": 18.7}, "structure": {"cell": {"a": 5.452, "b": 12.643, "c": 5.449}, "sites": [["Sr", "4i", 0, 0.3531, 0], ["Sr", "4j", 0, 0.1448, 0.5], ["Cr", "2a", 0, 0, 0], ["Ru", "2c", 0.5, 0, 0.5], ["O", "4i", 0, 0.1599, 0], ["O", "4j", 0, 0.3409, 0.5], ["O", "8o", 0.2504, 0, 0.2515]], "relaxed_in": "r²SCAN+U (U = 1 eV on Cr)", "starting_structure": "a guess, made by putting other elements into another crystal's structure, and relaxing or resizing it with learned potentials"}, "ground_state": {"method": "r²SCAN+U", "program": "dft", "energy_above_hull_meV_per_atom": 0, "magnetic_order": "ferrimagnetic"}, "notes_on_the_results": {"notes": ["Every transition is moved up by 1.02 eV, which makes the least direct gap 1.95 eV, as in HSE06. The band gap in HSE06 is 1.89 eV, and without phonons nothing is absorbed between the two.", "The transition across r²SCAN+U's least direct gap, at the zone-boundary point k = (0, 1, 0.5), is forbidden or nearly so: its Kane energy 2|p|²/m is under 0.01 eV. The first transition at that point whose mean Kane energy is 1 eV or more lies 2.46 eV higher.", "The polarisations' onsets lie close together: their spread, from where one reaches 1 per μm to where all do, is 0.08 eV.", "Up to 9 eV, the mean ε₂, smoothed by 0.1 eV, has 5 peaks, of which the lowest in energy and the most prominent are 5.2 at 2.3 eV, 4.3 at 3.3 eV, 2.6 at 4.4 eV and 5.5 at 7.8 eV.", "Light of 589 nm lies above the direct gap, so the index there is the real part of a complex one, which we haven't tested and which can change fast with the wavelength. The mean index doesn't rise from 656 nm to 486, where it is 2.69 and 2.21, so it has no Abbe number.", "Sunlight (AM1.5G) offers 17.3 mA/cm² above the band gap of 1.89 eV, of which a film 500 nm thick on a mirror, with no reflection at its front, absorbs 12.9 by direct transitions. With only the radiative loss of a perfect absorber with that gap, a film's efficiency would be 18.7%. That is as uncertain as the absorption near the edge.", "The shift exceeds the gap that it corrects, so the strength of the absorption near the edge is uncertain. Where that absorption is strong, the index is uncertain too, even at long wavelengths. In a magnet one shift for all transitions is crude, and those within an ion's own shell, which colour many such crystals, are missing.", "HSE06 can hold up moments and open a false gap in a compound of a 4d or 5d metal that is really a metal, as many ruthenates and molybdates are.", "The remaining notes are on the crystal's structure and ground state.", "The crystal has moments on Ru, which has no U, and in our tests on such compounds the gap in r²SCAN+U was typically a third of HSE06's.", "The ground state leaves out spin–orbit coupling, which is strong on Ru, and can change or remove the moments, and with them the order and any gap."]}, "run_times": {"this_property": ["HSE06 single point with band energies (14 atoms, 36 k-points, bands at 6 k-points, spin-polarised): 43 s on 16 vCPUs (Intel Xeon).", "r²SCAN+U single point with independent-particle optics (14 atoms, 200 k-points, 100-point k-mesh for the optics, 131 bands, k·p interpolation between the k-points, spin-polarised): 24 s on 16 vCPUs (AMD EPYC).", "r²SCAN+U single point with independent-particle optics (14 atoms, 200 k-points, 1 k-point for the optics, 49 empty bands, spin-polarised): 38 s on 16 vCPUs (Intel Xeon).", "Together these used 28 vCPU-minutes."]}}